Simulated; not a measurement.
{"film": "amorphous In–Ga oxide (In:Ga = 1:1)", "defect": "one added H", "series": "Added H atoms in amorphous In–Ga oxide (In:Ga = 1:1), from site to site", "method": "Plane-wave PAW DFT in our DFT code, at the one k-point (¼, ¼, ¼) and at the film's own fixed lattice. r²SCAN found the structures, with the middle of a smooth cutoff at 330 eV in the searches and then at 540 eV. HSE06, DD-PBE0 and HISS are single points at those structures, at 510 eV. DD-PBE0 has 1/ε∞ = 0.275 of exact exchange, by the film's calculated ε∞, and HISS is a double range-separated hybrid. An even number of electrons was relaxed without spin, and then tested for a lower magnetic state in r²SCAN, but in the hybrids only at saddles with a narrow gap. \"HSE06, relaxed\" is no single point, but has each structure converged again in HSE06. At each charge DFT relaxed starting structures about the site, and for a full shell that stayed there a learned potential proposed more. The lowest form at the site was taken, which needn't be the lowest in the cell. Where hops were searched, it then settled, step by step, into any lower minimum that it reaches with its electrons kept, either over less than 0.2 eV or, if that minimum is no hop away, by a way no higher than its lowest hop. Values are for the settled form unless they say otherwise. H was searched throughout one sphere, of radius 3.5 Å about an O, so its forms lie at different places. At +1 it's a hydroxyl. At −1 it was searched as H⁻ on metal, and separately as a hydroxyl beside two electrons that metals trap within 4.2 Å of the H, and a level takes the lower of those in each method unless it says otherwise. That second search mostly began by drawing two metals together as the O between them made way. It had no learned potential, hops or settling, so how fast its form arises is unknown, and charge 0 wasn't started from it. A formation energy has the Fermi level at the conduction edge, counts O from ½O₂ and H from ½H₂ at rest, and has Kumagai and Oba's correction for a charge's images. A level (q/q′) is the Fermi level at which those charges tie. Levels are counted from the same method's conduction edge in the perfect cell, with its atoms at rest, so a negative one is in the gap and a positive one in the band. That edge is at Γ, from a 2×2×2 mesh. Electrons that spread over more than a quarter of the atoms are the band's, and give no value. Atoms' shares and charges, lengths and harmonic wavenumbers are r²SCAN's. A free energy adds the ideal gas and three modes for each atom that comes or goes, and no other change in the film's vibrations or edges. To see whether the glass itself had relaxed, each full shell's form was undone, with any missing O put back in the best of up to 25 holes. A form one hop away wasn't, and may include such a gain. It's the end of one of the lowest few hops, and others may end lower. In, Ga and Zn count as bonded to O within 2.65, 2.35 and 2.5 Å, and to H within 2.45, 2.2 and 2.25. A bond to O is broken or made if it passes that by 0.15 Å on both sides. Coordinates are in Å from the O, the vacant site, the H or the middle of two H.", "film's_making": "The film is modelled by 8 cubic, periodic and stoichiometric cells of 180 atoms, with no surface and no hydrogen of their own. A learned potential cooled each from a melt, at 10 K/ps from 1,900 to 700 K, at no pressure. r²SCAN relaxed the cells to zero pressure, though a cube keeps a shear stress of about 1 GPa, and aged them: it put a vacancy (neutral, and +2) or a proton at each O, or a hydride beside each metal atom, relaxed, undid that and relaxed again, and kept any form that was over 0.04 eV lower with no O–O or metal–metal bond. A wider search can still find lower ones. A sputtered or ALD film isn't made so, and its structure may differ.", "known_errors": "At 34 sites r²SCAN's search was repeated with twice the effort and another seed. Of their 60 forms, 49 kept their energy within 0.05 eV. Seven came out lower, by up to 0.4 eV (about 30% of r²SCAN's gap), and four higher, by up to 0.75. Forms in five compositions were relaxed again in cells eight times as large, in r²SCAN at the lower cutoff and with no new search. Some bare vacancies then gave their electrons to the band, and fell by 0.4 to 1.5 eV (30% of r²SCAN's gap or more), so the small cell can hold forms that a film wouldn't. They were all three neutral ones whose filled level lay within 0.3 eV of the conduction edge, three of 13 from there to 0.7, and seven of nine at +1 within 0.6, but none of 13 deeper forms. With electrons kept at the defect, 39 levels moved by 0.05 eV (root mean square; 4% of that gap), and 81 formation energies by 0.06, but 20 others, in which more than five atoms move over 0.5 Å, by 0.18 (15%). At the same structures, 16 r²SCAN levels differed in VASP by 0.04 eV, and 40 formation energies by 0.07 (root mean squares; 3 and 5% of the gap). From each method's conduction edge, 29 levels lay on average 0.57 eV higher in r²SCAN than in the RPA with G₀W₀'s edge, and 0.40 higher in HSE06 (19 and 14% of G₀W₀'s gap). DD-PBE0's and HISS's differed from the RPA's by 2 and 5% of it (root mean squares), though their gaps are 17% wider. Those tests were made before the hydroxyl was searched at −1. With about twice the starts its energy stayed within 0.05 eV at 17 of 24 sites, fell at six, by up to 0.3 eV (about 25% of r²SCAN's gap), and rose at one, by 0.4. A site then also starts from the whole cell's other minima, which lowered about one in eight, by a median of 0.3 eV and up to 1.2. Others may be missed by as much. In cells eight times as large, 20 forms with two electrons trapped beside one H were relaxed again too. Five of the nine whose filled level lay over r²SCAN's conduction edge or within 0.3 eV of it gave them to the band, but none of 11 deeper ones. With their electrons kept, their levels moved by 0.05 eV (root mean square; 3% of r²SCAN's gap). With the hydroxyl, 13 r²SCAN levels differed in VASP by 0.02 eV (2% of the gap), and 11 lay on average 0.57 eV over the RPA's, HSE06's 0.36 over, DD-PBE0's 0.04 under and HISS's 0.06 over (19, 12, 1 and 2% of G₀W₀'s gap). The correction for images puts its whole charge at the H, which by a model of two point charges lowers its level by about 0.02 eV.", "lab_check": "We found no measured thermodynamic level or formation energy of this defect in an amorphous film, so those and their trends with composition are unchecked. r²SCAN and HSE06 make H a shallow donor in crystalline ZnO, In₂O₃ and β-Ga₂O₃, as H or muonium is observed to be, while DD-PBE0 and HISS put its (+1/−1) level 0.3 eV under β-Ga₂O₃'s conduction edge. In dense amorphous InGaZnO₄ each method makes the lowest H⁺ stabler than the lowest H⁻ up to the conduction edge, in all eight cells, and in HSE06 no neutral atom was stable at any of 58 sites, as measured carriers and muons imply. A hydroxyl beside two trapped electrons, which was searched after that check, is stabler than the cell's lowest H⁺ at the edge in one of them in DD-PBE0 and HISS, and in none in r²SCAN or HSE06. With no bar set, H⁻'s filled level there (at the 50 or so sites where it stood out from the valence band) was on average 27% shallower in HSE06 than a measured state that grows with H but may be OH's, and 3 to 6% deeper in HISS and DD-PBE0. Five of hydrogen's harmonic wavenumbers in crystalline ZnO and In₂O₃ were 5.3% from measured ones in r²SCAN (root mean square, with the stretches' anharmonicity taken out), which just misses our bar of 5%. HSE06's gap of amorphous InGaZnO₄ is 21% under measured ones, and DD-PBE0's and HISS's are 8 to 9% over.", "cell": {"atoms": "In36 Ga36 O108", "side_Å": 13.21, "film's_density_g/cm³": 6.02}, "site": "cell 2, site 102, an O that was chosen at random, apart from its cell's others, but its defect then led to a lower form of the cell, in which it needn't be a typical one", "cell's_gap_eV": {"r²SCAN": 1.66, "HSE06": 2.68, "DD-PBE0": 3.62, "HISS": 3.63, "HSE06, relaxed": 2.74}, "calculated_static_permittivity_in_the_correction": 12.9, "charges": [{"charge": "+1", "starting_structures": "57, of which 10 went to another place or bonding", "hydrogen_is": "a hydroxyl", "hydrogen": [{"nearest_O_Å": 1.022, "next_O_Å": 1.5, "between_those_O_Å": 2.51, "nearest_O's_metals": "Ga at 1.94 Å (5 O), In at 2.18 Å (6 O), In at 2.54 Å (6 O)", "Bader_charge_e": 0.63}], "from_the_chosen_site_Å": 1.39, "film's_change": {"furthest_move": "O by 0.39 Å", "bonds_broken": "1 In–O", "bonds_made": "1 In–O"}, "atoms_within_3.5_Å_xyz": "H 0.00 0.00 0.00; O -0.65 0.24 0.75; O 0.77 -0.30 -1.25; Ga -2.34 0.36 -0.19; Ga 0.38 1.55 -1.95; In -0.76 -2.31 0.71; O 1.19 -1.89 1.29; In -0.14 2.28 1.30; O -1.54 1.23 -1.80; O -2.37 -1.45 -0.41; O 0.69 2.76 -0.56; O 1.87 1.53 1.85; Ga 0.46 -1.87 -2.39; In 1.67 -0.34 2.65; In 2.84 -0.55 -1.36; O -0.25 -3.12 -1.26", "H's_wavenumbers_cm⁻¹": [2597, 1273, 1188], "formation_energy_eV": {"r²SCAN": -0.96, "HSE06": -0.81, "DD-PBE0": -0.42, "HISS": -0.47, "HSE06, relaxed": -0.77}, "of_which_the_images'_correction_in_r²SCAN_eV": 0.11, "to_add_for_a_free_energy_eV": {"for its H, against 0.05 bar of H₂": {"100 °C": 0.43}}}, {"charge": "0", "searched_without": "any start from the hydroxyl beside trapped electrons, which with one electron may be a form too, and the lowest", "starting_structures": "2, of which 1 gave electrons to the conduction band", "hydrogen_is": "H on metal", "hydrogen": [{"nearest_O_Å": 2.048, "its_metals": "In at 1.95 Å (5 O)", "Bader_charge_e": -0.1}], "from_the_chosen_site_Å": 3.08, "film's_change": {"furthest_move": "Ga by 0.21 Å"}, "formation_energy_eV": {"r²SCAN": 2.16, "HSE06": 2.35, "DD-PBE0": 2.36, "HISS": 2.45}}, {"charge": "−1", "searched_as": "H⁻ on metal", "starting_structures": "45, of which 16 gave electrons to the conduction band and 7 went to another place or bonding", "hydrogen_is": "H on metal", "hydrogen": [{"nearest_O_Å": 2.341, "its_metals": "In at 1.78 Å (5 O), Ga at 2.05 Å (4 O), In at 2.30 Å (4 O)", "Bader_charge_e": -0.45}], "from_the_chosen_site_Å": 3.36, "film's_change": {"furthest_move": "O by 0.33 Å"}, "atoms_within_3.5_Å_xyz": "H 0.00 0.00 0.00; In 0.32 -0.75 -1.58; Ga 1.09 1.56 0.77; In -0.75 -0.55 2.10; O -0.49 1.47 1.75; O 2.30 0.14 0.65; O -1.80 -0.58 -1.75; O -1.21 -2.24 0.98; O 1.68 2.17 -0.86; O 0.92 -1.78 2.32; O -0.21 1.25 -2.82; O 1.17 -2.79 -0.82; O 2.29 -0.42 -2.17; O -1.74 2.52 -0.90; Ga -2.05 1.24 -2.27; O -3.24 -0.01 0.67; In -2.52 2.00 0.96; Ga 3.23 0.74 -0.91; Ga 0.33 -3.32 0.83", "H's_wavenumbers_cm⁻¹": [1654, 864, 571], "highest_filled_Kohn–Sham_level_with_over_8%_on_H,_where_near_or_over_the_valence_edge_eV": {"r²SCAN": -0.98, "HSE06": -1.83, "DD-PBE0": -2.73, "HISS": -2.66, "HSE06, relaxed": -1.87}, "formation_energy_eV": {"r²SCAN": 1.35, "HSE06": 1.2, "DD-PBE0": 0.79, "HISS": 0.81, "HSE06, relaxed": 1.16}, "of_which_the_images'_correction_in_r²SCAN_eV": 0.12, "a_lower_form_one_hop_away": {"hop": "H moves among the metals", "barrier_in_r²SCAN_eV": 0.86, "formation_energy_eV": {"r²SCAN": 1.29, "HSE06": 1.17, "DD-PBE0": 0.77, "HISS": 0.8, "HSE06, relaxed": 1.11}}, "to_add_for_a_free_energy_eV": {"for its H, against 0.05 bar of H₂": {"100 °C": 0.31, "250 °C": 0.43}}}, {"charge": "−1", "searched_as": "a hydroxyl beside two trapped electrons", "starting_structures": "101, of which 56 gave electrons to the conduction band, 5 went to another place or bonding and 3 trapped their charge elsewhere in the film", "hydrogen_is": "a hydroxyl", "hydrogen": [{"nearest_O_Å": 1.013, "next_O_Å": 1.54, "between_those_O_Å": 2.55, "nearest_O's_metals": "Ga at 1.92 Å (5 O), In at 2.21 Å (4 O), In at 2.65 Å (7 O)", "Bader_charge_e": 0.61}], "trapped_electrons": {"of_the_highest_filled_level": "In with 4 O has 24% (and gains 0.69 e), In with 4 O has 14% (and gains 0.34 e)", "closest_of_those_metals": "In–In at 2.93 Å, against 3.51 in the perfect film"}, "from_the_chosen_site_Å": 3.19, "film's_change": {"furthest_move": "O by 1.82 Å", "move_over_0.5_Å": "1 O", "bonds_broken": "1 In–O"}, "atoms_within_3.5_Å_xyz": "H 0.00 0.00 0.00; O 0.82 -0.35 0.48; O -1.26 0.49 -0.73; Ga 0.03 -0.91 2.14; In 1.35 -1.89 -1.00; O -1.61 -1.57 1.27; O -0.69 0.87 2.40; In -0.26 0.74 -2.59; In -1.82 1.89 0.69; O 1.70 -0.11 -2.14; In -2.45 -1.29 -0.71; O 0.00 2.87 0.56; In 1.29 1.87 1.87; O -1.07 -1.22 -2.76; O 1.93 -0.04 2.73", "H's_wavenumbers_cm⁻¹": [2748, 1319, 1087], "trapped_electrons'_Kohn–Sham_level_eV": {"r²SCAN": -0.33, "HSE06": -0.86, "DD-PBE0": -1.68, "HISS": -1.35, "HSE06, relaxed": -0.94}, "formation_energy_eV": {"r²SCAN": 0.9, "HSE06": 0.71, "DD-PBE0": 0.33, "HISS": 0.46, "HSE06, relaxed": 0.66}, "of_which_the_images'_correction_in_r²SCAN_eV": 0.09, "to_add_for_a_free_energy_eV": {"for its H, against 0.05 bar of H₂": {"100 °C": 0.44}}, "relaxed_at_+1,_in_r²SCAN_at_the_lower_cutoff": {"over_the_form_given_at_+1_eV": 1.05, "film's_furthest_atom_from_its_first_place_Å": 0.68}}], "level_(+1/−1)_from_the_conduction_edge_eV": {"r²SCAN": 0.93, "HSE06": 0.76, "DD-PBE0": 0.38, "HISS": 0.46, "HSE06, relaxed": 0.72}, "that_level_with_each_form_at_−1_eV": {"searched as H⁻ on metal": {"r²SCAN": 1.15, "HSE06": 1.01, "DD-PBE0": 0.61, "HISS": 0.64, "HSE06, relaxed": 0.96}, "searched as a hydroxyl beside two trapped electrons": {"r²SCAN": 0.93, "HSE06": 0.76, "DD-PBE0": 0.38, "HISS": 0.46, "HSE06, relaxed": 0.72}}, "that_level_with_the_lower_forms_one_hop_away_eV": {"r²SCAN": 0.93, "HSE06": 0.76, "DD-PBE0": 0.38, "HISS": 0.46, "HSE06, relaxed": 0.72}, "stable_charge_at_the_conduction_edge,_before_any_hop": {"r²SCAN": "+1", "HSE06": "+1", "DD-PBE0": "+1", "HISS": "+1", "HSE06, relaxed": "+1"}, "those_methods_agree_on_it": true, "notes": ["Adding this defect and undoing it lowered the cell by 0.17 eV in r²SCAN, so the search began again from the lower cell, in which the chosen O may have moved, and all values are counted from that.", "At charge 0, in relaxed HSE06, the electrons lie in the conduction band, so there is no value.", "At charge 0, the program warns of gap_may_close in relaxed HSE06.", "At charge 0, relaxing in HSE06 led to another structure, with a move of 1.9 Å, so that has no value."], "note_on_the_runs": "A run of rough relaxations has up to four, with the time of all and the steps of the longest.", "run_times": ["rough r²SCAN relaxations of a search, in our DFT code, 61 runs (180 to 181 atoms): 43 to 771 s each on 8 vCPUs (AMD EPYC, Intel Xeon).", "relaxations with a learned potential, and not DFT, 4 runs (181 atoms): 6 to 9 s each on one shared H100.", "r²SCAN relaxation and single point, in our DFT code, 6 runs (180 to 181 atoms): 189 to 383 s each on 8 vCPUs (AMD EPYC).", "single points in HSE06, DD-PBE0, HISS, with the search for lower states, in our DFT code, 4 runs (180 to 181 atoms): 41 to 106 s each on one H100.", "HSE06 relaxation and single point, in our DFT code, 4 runs (180 to 181 atoms): 23 to 79 s each on one H100.", "r²SCAN force constants by finite differences, in our DFT code, 3 runs (181 atoms): 205 to 437 s each on 8 vCPUs (AMD EPYC).", "rough r²SCAN relaxations of a search, in our DFT code, 30 runs (180 to 181 atoms): 147 to 2,447 s each on 4 vCPUs (AMD EPYC, Intel Xeon).", "the molecule H₂ in each method, in our DFT code (2 atoms): 149 s on 8 vCPUs (AMD EPYC).", "single points in HSE06, DD-PBE0, HISS, with the search for lower states, in our DFT code (181 atoms): 894 s on 16 vCPUs (AMD EPYC).", "HSE06 relaxation and single point, in our DFT code (181 atoms): 1,255 s on 16 vCPUs (Intel Xeon).", "single points in r²SCAN, HSE06, DD-PBE0, HISS, with the search for lower states, in our DFT code (180 atoms): 138 s on one H100.", "single points in HSE06, with the search for lower states, in our DFT code (180 atoms): 41 s on one H100."]}